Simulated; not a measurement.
{"formula": "K2Pd(CO3)2", "space_group": "C2/m", "property": "refractive index and optical absorption", "method": {"name": "r²SCAN by independent particles, moved to HSE06's gap, without excitons, local fields, phonons or spin–orbit coupling", "program": "dft", "known_error": "In our tests on 54 crystals with direct gaps over 1.2 eV, it missed the refractive index measured below the gap by 3% on average, while Abbe numbers were about a quarter too high, and absorption near the edge was often only half the measured."}, "notes": ["If this gap lies between the filled and the empty d levels of Pd, excitations within that shell can absorb light far below it.", "The onsets share the error of HSE06's gap. We have no test on such crystals, and in our tests on nine compounds of Pd, Pt or Ir without moments, none an oxide, fluoride or chloride, HSE06 missed the measured gap by 0.3 eV on average, either way.", "Coordinates of k are in the reciprocal axes of the conventional cell.", "The remaining notes are on the crystal's structure and ground state.", "In our tests on compounds of Rh, Ir, Pd, Pt or Au with oxygen or a halogen, the gap in r²SCAN was typically 30 to 50% narrower than HSE06's, which may itself be too wide."], "caution": "Some of these results are doubtful; see the notes after them.", "values": {"refractive_index_at_long_wavelengths": 1.7, "electronic_permittivity": 2.88, "refractive_index_at_589_nm": 1.73, "refractive_index_at_589_nm_by_polarisation": {"at 10° from c": 1.63, "nearly perpendicular to the bc plane": 1.68, "along b": 1.87}, "birefringence_at_long_wavelengths": 0.21, "birefringence_at_589_nm": 0.237, "abbe_number": 27, "onset_of_direct_absorption_at_1_per_μm_eV": 3.62, "onset_above_band_gap_eV": 0.88, "onset_of_direct_absorption_at_10_per_μm_eV": 5.13, "direct_absorption_at_589_nm_per_μm": 0, "efficiency_of_an_ideal_solar_cell_0.5_μm_thick_by_direct_absorption_percent": 1.5}, "structure": {"cell": {"a": 11.275, "b": 5.004, "c": 6.123, "beta": 115.99}, "sites": [["K", "4i", 0.1937, 0, 0.7035], ["Pd", "2a", 0, 0, 0], ["C", "4i", 0.5014, 0, 0.7694], ["O", "4i", 0.3782, 0, 0.173], ["O", "8j", 0.0685, 0.28, 0.2661]], "relaxed_in": "r²SCAN", "starting_structure": "a calculated one from the Alexandria database"}, "ground_state": {"method": "r²SCAN", "program": "dft", "energy_above_hull_meV_per_atom": 3, "magnetic_order": "none"}, "notes_on_the_results": {"notes": ["Every transition is moved up by 1.62 eV, which makes the least direct gap 2.77 eV, as in HSE06. The band gap in HSE06 is 2.74 eV, and without phonons nothing is absorbed between the two.", "The transition across r²SCAN's least direct gap, at the zone-boundary point k = (0.5, 0.5, 0), is forbidden or nearly so: its Kane energy 2|p|²/m is under 0.01 eV. The first transition at that point whose mean Kane energy is 1 eV or more lies 2.37 eV higher.", "Direct absorption that is under 1 per μm, but can still matter in a thick piece, begins at the least direct gap of 2.77 eV.", "Some polarisation reaches 1 per μm at 3.43 eV, and at 4.71 eV all of them do, a spread of 1.28 eV. The first polarisation lies along b and the last nearly perpendicular to the bc plane, 90° apart. In between, the strongest absorption falls back to 0.86 per μm, at 3.46 eV.", "Up to 10 eV, the mean ε₂, smoothed by 0.1 eV, has 5 peaks, of which the lowest in energy and the most prominent are 0.57 at 4.0 eV, 2.8 at 5.4 eV, 2.2 at 5.8 eV and 2.4 at 7.6 eV.", "Sunlight (AM1.5G) offers 3.6 mA/cm² above the band gap of 2.74 eV, of which a film 500 nm thick on a mirror, with no reflection at its front, absorbs 0.7. With only the radiative loss of a perfect absorber with that gap, a film's efficiency would be 1.5%. That is as uncertain as the absorption near the edge.", "The shift exceeds the gap that it corrects, so the strength of the absorption near the edge is uncertain."]}, "run_times": {"this_property": ["HSE06 single point with band energies (11 atoms, 135 k-points, bands at 6 k-points): 31 s on 16 vCPUs (Intel Xeon).", "r²SCAN single point with independent-particle optics (11 atoms, 120 k-points, 60-point k-mesh for the optics, 79 bands, k·p interpolation between the k-points): 35 s on 4 vCPUs (Intel Xeon).", "r²SCAN single point with independent-particle optics (11 atoms, 120 k-points, 1 k-point for the optics, 20 empty bands): 11 s on 4 vCPUs (Intel Xeon).", "Together these used 11 vCPU-minutes."]}}